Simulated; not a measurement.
{"formula": "Ac2NSeBr", "space_group": "C2/m", "property": "spin–orbit splittings at the band edges", "method": {"name": "r²SCAN with spin–orbit coupling", "program": "dft", "known_error": "In our tests on 11 semiconductors with no atom heavier than tellurium, r²SCAN's split-off energies were typically 5% under the measured ones (in Carrier and Wei, arXiv:cond-mat/0403409), while its gaps are usually too narrow, and its spin splittings have had only one test against measurement (Sakano et al., arXiv:1205.3005)."}, "notes": ["The bands, and so the gap, were made self-consistent with spin–orbit coupling, with no atom moved.", "The crystal has an inversion, which with time reversal keeps every level twofold, so no band's spins are split.", "Coordinates of k are in the reciprocal axes of the conventional cell.", "The remaining notes are on the crystal's structure and ground state.", "The gap in r²SCAN+rVV10 is typically 20 to 30% too narrow, by our tests."], "caution": "The crystal's structure or ground state is in some doubt; see the notes after the results.", "values": {"r²SCAN_gap_without_the_coupling_eV": 1.41, "r²SCAN_gap_with_the_coupling_eV": 1.38, "valence_top_at": "near k = (0.01, 0.51, 0)", "conduction_bottom_at": "Γ", "valence_spin_splitting_meV": 0, "valence_spin_splitting_coefficient_α_eV_Å": 0, "conduction_spin_splitting_meV": 0, "conduction_spin_splitting_coefficient_α_eV_Å": 0}, "structure": {"cell": {"a": 16.642, "b": 4.262, "c": 9.258, "beta": 115.68}, "sites": [["Ac", "4i", 0.1135, 0, 0.3191], ["Ac", "4i", 0.3934, 0, 0.3098], ["N", "4i", 0.4431, 0, 0.602], ["Se", "4i", 0.2403, 0, 0.6865], ["Br", "4i", 0.0947, 0, 0.9431]], "relaxed_in": "r²SCAN+rVV10", "starting_structure": "a calculated one from the Alexandria database"}, "ground_state": {"method": "r²SCAN+rVV10", "program": "dft", "energy_above_hull_meV_per_atom": 48, "magnetic_order": "none"}, "notes_on_the_results": {"notes": ["Without the coupling, neither edge is a threefold level that lies clear of the other bands, so no split-off energy is given.", "The remaining notes are on the crystal's structure and ground state.", "The crystal's relaxation moved far from the starting structure.", "The crystal's strongest bonds, judged by their lengths, formed layers before its relaxation, and now form a three-dimensional network."]}, "run_times": {"this_property": ["r²SCAN single point, 2 runs (10 atoms): 18 s (36 k-points) and 37 s (144 k-points) on 4 vCPUs (Intel Xeon).", "r²SCAN single point with band energies (10 atoms, 36 k-points, bands at 85 k-points): 13 s on 16 vCPUs (Intel Xeon).", "r²SCAN single point with band energies, 2 runs (10 atoms, 36 k-points): 25 s (bands at 15 k-points) and 34 s (bands at 27 k-points) on 4 vCPUs (Intel Xeon).", "r²SCAN+SOC single point with band energies (10 atoms, 36 k-points, with a search for the band edges over many further k-points): 10 min on 16 vCPUs (Intel Xeon).", "Together these used 2.9 vCPU-hours."]}}